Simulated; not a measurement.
{"formula": "Cs2RbNdF6", "space_group": "P2_1/c", "property": "band gap", "method": {"name": "HSE06, without phonons or spin–orbit coupling", "program": "our DFT code"}, "notes": ["Real 4f levels can lie within the gap, and absorb light below it.", "The remaining notes are on the crystal's structure and ground state.", "Nd is calculated as trivalent, with its 4f electrons held in the core, so their moment and levels are left out. Its PAW file is pslibrary's, regenerated with an added f projector that was set by agreement with VASP."], "structure": {"cell": {"a": 6.884, "b": 7.009, "c": 11.911, "beta": 125.12}, "sites": [["Cs", "4e", 0.2374, 0.0388, 0.7488], ["Rb", "2a", 0, 0, 0], ["Nd", "2d", 0.5, 0, 0.5], ["F", "4e", 0.1958, 0.189, 0.4598], ["F", "4e", 0.2625, 0.7389, 0.4479], ["F", "4e", 0.3612, 0.0353, 0.2748]], "relaxed_in": "r²SCAN", "starting_structure": "a calculated one from the Alexandria database"}, "values": {"band_gap_eV": 8.31, "gap_type": "direct", "valence_top_at": "Γ", "conduction_bottom_at": "Γ", "least_direct_gap_eV": 8.31}, "ground_state": {"method": "r²SCAN", "program": "our DFT code", "energy_above_hull_meV_per_atom": 24, "band_gap_eV": 7.08, "magnetic_order_without_4f_moments": "none"}, "notes_on_the_results": {"on_the_method": {"known_error": "In our tests on 19 halides to which it gave over 6 eV, HSE06 was 2 eV narrower than the measured gap on average."}}, "run_times": {"this_property": ["Our DFT code, HSE06 single point with band energies (20 atoms, 12 k-points, bands at 7 k-points): 3.9 min on 16 vCPUs (Intel Xeon)."]}}